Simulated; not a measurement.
{"formula": "NaCoF6", "space_group": "R-3m", "property": "refractive index and optical absorption", "method": {"name": "r²SCAN+U by independent particles, moved to HSE06's gap, without excitons, local fields, phonons or spin–orbit coupling", "program": "dft", "known_error": "We have no test on magnets, and in our tests on 54 other crystals with direct gaps over 1.2 eV, it missed the refractive index measured below the gap by 3% on average."}, "notes": ["The onsets share the error of HSE06's gap. In our tests on 44 magnetic insulators of 3d metals, HSE06 missed the measured gap, mostly an edge of absorption, by 0.7 eV on average, and was usually too wide.", "The remaining notes are on the crystal's structure and ground state.", "In our tests on five chlorides and bromides, the gap in r²SCAN with a U was up to 1.5 eV too narrow. We have tested no fluoride, whose gap may be several eV too narrow.", "r²SCAN+U can choose the wrong magnetic order, or give one to a crystal that really has none."], "caution": "Some of these results are doubtful; see the notes after them.", "structure": {"cell": {"a": 7.142, "c": 6.474}, "sites": [["Na", "3a", 0, 0, 0], ["Co", "3b", 0, 0, 0.5], ["F", "18h", 0.1143, 0.8857, 0.659]], "relaxed_in": "r²SCAN+U (U = 2.3 eV on Co)", "starting_structure": "a calculated one, made by putting other elements into a structure from the Materials Project or the Crystallography Open Database and relaxing it with the learned potential PET-OMat"}, "values": {"refractive_index_at_long_wavelengths": 1.93, "electronic_permittivity": 3.72, "refractive_index_at_589_nm": 2.09, "refractive_index_at_589_nm_by_polarisation": {"across c": 2.07, "along c": 2.12}, "birefringence_at_long_wavelengths": 0.044, "birefringence_at_589_nm": 0.051, "abbe_number": 6.2, "onset_of_direct_absorption_at_1_per_μm_eV": 2.89, "onset_above_band_gap_eV": 0.16, "onset_of_direct_absorption_at_10_per_μm_eV": 3.19, "direct_absorption_at_589_nm_per_μm": 0, "efficiency_of_an_ideal_solar_cell_0.5_μm_thick_by_direct_absorption_percent": 5.6}, "ground_state": {"method": "r²SCAN+U", "program": "dft", "energy_above_hull_meV_per_atom": 19, "magnetic_order": "antiferromagnetic"}, "notes_on_the_results": {"notes": ["Every transition is moved up by 1.45 eV, which makes the least direct gap 2.77 eV, as in HSE06. The band gap in HSE06 is 2.73 eV, and without phonons nothing is absorbed between the two.", "The transition across r²SCAN+U's least direct gap is forbidden or nearly so: its Kane energy 2|p|²/m is under 0.01 eV. The first transition at that point whose mean Kane energy is 1 eV or more lies 2.22 eV higher.", "The polarisations' onsets lie close together: their spread, from where one reaches 1 per μm to where all do, is 0.08 eV.", "Up to 10 eV, the mean ε₂, smoothed by 0.1 eV, has 5 peaks, of which the lowest in energy and the most prominent are 6.0 at 3.5 eV, 4.3 at 4.6 eV, 4.8 at 6.3 eV and 3.2 at 7.5 eV.", "Sunlight (AM1.5G) offers 3.7 mA/cm² above the band gap of 2.73 eV, of which a film 500 nm thick on a mirror, with no reflection at its front, absorbs 2.5. With only the radiative loss of a perfect absorber with that gap, a film's efficiency would be 5.6%. That is as uncertain as the absorption near the edge.", "The shift exceeds the gap that it corrects, so the strength of the absorption near the edge is uncertain. Where that absorption is strong, the index is uncertain too, even at long wavelengths. In a magnet one shift for all transitions is crude, and those within an ion's own shell, which colour many such crystals, are missing.", "The remaining notes are on the crystal's structure and ground state.", "Another structure of this formula, one from OQMD in space group P-1, lies 15 meV per atom below the crystal."]}, "run_times": {"this_property": ["HSE06 single point with band energies (16 atoms, 50 k-points, bands at 2 k-points, spin-polarised): 43 s on 16 vCPUs (Intel Xeon).", "r²SCAN+U single point with independent-particle optics (16 atoms, 243 k-points, 122 bands, k·p interpolation between the k-points, spin-polarised): 35 s on 16 vCPUs (Intel Xeon).", "r²SCAN+U single point with independent-particle optics (16 atoms, 243 k-points, 1 k-point for the optics, 31 empty bands, spin-polarised): 16 s on 16 vCPUs (Intel Xeon).", "Together these used 25 vCPU-minutes."]}}